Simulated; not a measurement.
{"formula": "Fe5Co6Ge", "space_group": "Immm", "property": "magnetic ground state among collinear orders", "method": {"name": "r²SCAN", "program": "dft", "known_error": "On metals of V to Ni other than oxides and halides in our tests, it told rightly whether a magnet has a net moment or is an antiferromagnet in 82 of 96, made strong magnets' net moments 14% too large on average, and gave moments to 13 of 22 that have no magnetic order. Its competing phases and elements may have used one too. Put on one zero, their energies agreed within 0.13 meV per atom in nine of ten, but about one magnetic run in fifty ended in another state."}, "notes": ["The moments are spins alone, and a site's is that within a sphere whose radius is about 0.4 of its atom's shortest bond.", "A label such as Fe1 counts that element's sites, in the structure's order.", "The polarisation is averaged over about 0.1 eV.", "Moments that are too large can reverse the polarisation's sign, as they do in iron.", "r²SCAN puts the magnetic metals Cr, Fe and Co too low in energy beside many of their compounds, so one that has been made can seem unstable, most of all where that element is among its competing phases.", "In our tests r²SCAN made most magnetic metals' net moments too large, a few by over half. A weak moment can be several times too large, and even a large one may not be real."], "caution": "Some of these results are doubtful; see the notes after them.", "values": {"magnetic_order": "ferromagnetic", "kind_of_order_is_decided_in_this_method": true, "net_moment_μB_per_formula_unit": 25.49, "magnetisation_T": 2.14, "site_moments_μB": {"Fe1": 3.1, "Fe2": 3.1, "Fe3": 3.14, "Co1": 1.77, "Co2": 1.88}, "spin_polarisation_at_fermi_level_percent": 4, "list_of_orders": [{"order": "parallel spins", "energy_meV_per_magnetic_atom": 0}, {"order": "spins opposed in none of the Co2–Fe2 pairs at 2.44 Å, all of the Co1–Fe1 pairs at 2.45 Å, none of the Co1–Fe3 pairs at 2.45 Å and none of the Co2–Fe3 pairs at 2.46 Å", "energy_meV_per_magnetic_atom": 166}, {"order": "spins opposed in all of the Co2–Fe2 pairs at 2.44 Å, none of the Co1–Fe1 pairs at 2.45 Å, none of the Co1–Fe3 pairs at 2.45 Å and 1/3 of the Co2–Fe3 pairs at 2.46 Å", "energy_meV_per_magnetic_atom": 194}]}, "structure": {"cell": {"a": 4.028, "b": 5.689, "c": 12.088}, "sites": [["Fe", "2a", 0, 0, 0], ["Fe", "4i", 0, 0, 0.3329], ["Fe", "4j", 0.5, 0, 0.1669], ["Co", "4h", 0, 0.2543, 0.5], ["Co", "8l", 0, 0.2475, 0.1684], ["Ge", "2d", 0.5, 0, 0.5]], "relaxed_in": "r²SCAN", "starting_structure": "a calculated one from the Alexandria database"}, "ground_state": {"method": "r²SCAN", "program": "dft", "energy_above_hull_meV_per_atom": 5}, "notes_on_the_results": {"notes": ["By their coarse meshes of k-points, the list's energies can be several meV off.", "This is the lowest state found from 35 collinear starts. The list's distances and energies, per Fe or Co atom, are from rougher runs with fewer k-points, on the structure relaxed from parallel spins. With the two compared states relaxed and with the full k-points, the best other state lies 161 meV per Fe or Co atom higher. The list leaves out further states, from +227 up."]}}